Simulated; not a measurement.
{"material": "amorphous SiO₂/largely crystalline HfO₂ with an oxide layer of 50% Hg and 50% Lu", "family": "dipole layers between amorphous silica and largely crystalline hafnia", "design": {"dopant": "Lu", "codopant": "Hg", "share": 50}, "added_cations_1e14_per_cm2": {"Hg": 3.63, "Lu": 3.63}, "method": "Learned potentials made this structure. NEP89 quenched the two films, and PET-MAD relaxed them, and then, with every mass set to 25 u, melted the middle of the stack at 5000 K, held it at 3200 K for 4.5 ps, cooled it to 1400 K in 9 ps and then to 100 K, and relaxed it. r²SCAN at 500 eV (PAW, Γ point, dipole correction) then relaxed it for up to 12 steps, towards 0.12 eV/Å. Atoms tagged 0 stayed where the potentials put them, and those tagged 2 moved as one body. The undoped stacks' and crystalline oxides' values were calculated beforehand in the DFT code, with the same PAW files. A threshold shift is the vacuum step of a blank, which is the same stack with a layer of HfO₂, less this stack's.", "check_against_measurements": "This method missed its check: for six elements, differences between mean shifts were 0.32 V off, where 0.25 was allowed and predicting no change gives 0.44. That supports a large change's direction, and not its size. The other quantities are unchecked. No measured shift was compared for Hg. No measured shift was compared for Lu.", "limits": "There is no silicon channel, gate metal or fixed charge, and the layer was put at the interface by hand. The potentials have no explicit long-range electrostatics. PET-MAD's energies favour large dipoles more than r²SCAN's do, so it probably exaggerates differences between layers. The slab's free faces can set its gap. The melt's height is fixed by an assumed volume for each oxide, which the added thickness mostly repeats.", "note": "This is one small glass. Its step scatters from glass to glass by 0.6 to 1.2 V, depending on the layer, so only the mean of many is a prediction. A state's shares are as the DFT code divides it among the atoms, and another division would give other shares.", "zero_of_the_shifts": "The blank only adds HfO₂ to HfO₂, which should shift nothing, yet its vacuum step lies 0.26 ± 0.05 V from that of the stack with no layer, for an unknown cause. So the zero of these shifts is unsure by about that much, and those from the blank were mostly more negative than the measured ones.", "r2SCAN": {"vacuum_step_hafnia_less_silica_eV": -0.952, "slab_gap_eV": 2.847, "highest_filled_state_shares": {"O": 0.86, "Si": 0.0, "Hf": 0.0, "Lu": 0.05, "Hg": 0.08}, "lowest_empty_state_shares": {"O": 0.52, "Si": 0.03, "Hf": 0.03, "Lu": 0.02, "Hg": 0.4}, "threshold_shift_V": -0.641, "largest_force_left_eV_per_angstrom": 0.083, "dopants": {"Hg": {"effective_coordination_number": 2.47, "oxygen_bond_angstrom": 2.052, "share_of_its_oxygens_on_Si": 0.44, "share_of_its_oxygens_on_Hf": 0.33}, "Lu": {"effective_coordination_number": 5.05, "oxygen_bond_angstrom": 2.206, "share_of_its_oxygens_on_Si": 0.7, "share_of_its_oxygens_on_Hf": 0.4}}, "Si_O_Si_bridges": 39, "oxygens_on_one_Si": 18, "O_O_bonds": 0}, "structure_from_the_learned_potentials": {"cell_angstrom": [10.5, 10.5, 29.0], "elements": "O O O Si O O Si O O Si Si Si O O Si Si O Si O Si O Si Si Si O O Si O Si O O O Si Si O O Si O O Si O O Si O O O O O O O O O O Si O Si Si O O Si O O O O O O O O Si O O O O O O O Hf Hf Hf Hf Hf Hf O Hf O Hf O O O O Hf O Hf O O O Hf O O Hf O O O O O O Hf Hf O O O O Hf Hf O O O O O O O O O O Hf O O O O O Hf Hf Hf Hf O Hf O Hf O O O O O Hf Lu Hg O O Lu O O Hg O Hg Hg O Lu O O O O Lu", "tags": "100100001000001110111101111100100010100001000010111100110001100001110101211222212111111212221122221122111111212121212111212221212211222212121221111111111111111111", "positions_angstrom": [[8.69, 9.506, 14.19], [1.394, 6.51, 7.413], [8.62, 4.161, 5.156], [0.47, 6.771, 11.036], [8.257, 10.079, 8.695], [5.277, 7.773, 5.627], [3.845, 8.242, 6.195], [9.301, 0.424, 6.594], [5.136, 8.345, 10.141], [4.896, 7.31, 8.906], [1.675, 0.043, 8.781], [8.517, 4.153, 8.284], [9.757, 8.275, 7.327], [2.667, 0.768, 7.744], [8.432, 10.44, 10.251], [7.167, 2.553, 11.032], [9.908, 0.383, 16.165], [6.628, 7.547, 6.481], [4.314, 6.032, 9.747], [3.456, 0.979, 11.016], [4.033, 1.952, 9.877], [5.64, 9.227, 11.39], [4.367, 3.67, 6.198], [3.65, 6.095, 14.103], [9.689, 9.808, 11.003], [2.071, 6.838, 10.853], [8.632, 5.168, 11.19], [6.274, 9.929, 16.523], [2.022, 5.938, 6.03], [6.277, 7.185, 8.048], [6.034, 2.034, 12.037], [3.202, 4.806, 6.064], [3.911, 0.792, 6.734], [8.727, 9.536, 7.245], [6.452, 2.79, 9.56], [3.847, 7.892, 7.799], [8.582, 7.519, 17.006], [3.892, 2.138, 5.776], [4.679, 3.568, 7.788], [0.535, 7.675, 8.133], [0.061, 2.708, 6.324], [6.328, 2.022, 14.664], [7.195, 4.681, 5.826], [7.486, 8.92, 6.413], [1.434, 8.998, 8.377], [0.747, 5.16, 5.314], [8.557, 8.913, 17.988], [3.81, 9.864, 5.953], [10.426, 7.167, 9.547], [8.301, 1.459, 10.712], [2.807, 4.38, 11.304], [2.196, 6.607, 14.654], [7.202, 4.192, 7.364], [10.064, 4.243, 5.975], [7.977, 6.455, 11.825], [3.352, 5.861, 11.091], [5.148, 2.332, 8.716], [7.341, 6.294, 5.765], [0.371, 0.977, 8.58], [10.024, 10.34, 14.65], [2.194, 0.067, 10.328], [2.702, 7.331, 5.441], [9.688, 4.899, 7.426], [8.979, 2.593, 8.4], [5.714, 4.137, 5.348], [6.052, 8.714, 12.877], [7.958, 3.788, 11.739], [8.34, 5.01, 9.601], [9.943, 1.676, 7.448], [0.097, 7.838, 12.187], [5.21, 1.019, 7.729], [0.384, 3.863, 14.296], [10.0, 0.786, 23.844], [1.313, 9.42, 17.985], [7.789, 3.788, 17.842], [1.25, 3.179, 21.828], [3.003, 4.596, 22.31], [1.25, 1.934, 23.416], [8.256, 7.178, 23.42], [2.908, 0.301, 18.618], [6.502, 4.597, 22.309], [1.321, 3.062, 19.685], [1.7, 4.148, 18.004], [8.062, 2.938, 19.671], [8.604, 6.445, 18.256], [3.13, 5.61, 18.51], [7.081, 7.219, 16.452], [8.262, 8.428, 21.837], [8.349, 1.147, 18.573], [1.252, 5.707, 22.029], [10.003, 9.842, 22.322], [1.254, 8.428, 21.836], [9.982, 0.038, 18.126], [9.947, 3.696, 20.046], [10.006, 8.475, 23.799], [3.002, 8.476, 23.792], [8.252, 1.931, 23.414], [3.0, 3.229, 23.785], [6.604, 7.042, 19.859], [6.308, 0.237, 18.42], [10.001, 3.227, 23.79], [4.751, 0.458, 22.026], [10.28, 6.962, 20.106], [4.006, 6.398, 12.51], [6.461, 9.59, 20.103], [2.971, 4.356, 20.178], [4.726, 2.936, 19.658], [5.11, 8.219, 16.398], [4.753, 5.711, 22.021], [3.092, 7.007, 20.009], [6.499, 3.228, 23.78], [10.41, 0.857, 13.437], [3.0, 9.845, 22.319], [8.562, 7.866, 19.828], [3.006, 6.034, 23.838], [4.74, 6.895, 17.972], [8.254, 0.454, 22.03], [10.023, 9.559, 20.074], [0.842, 9.322, 14.495], [2.884, 9.598, 20.194], [3.001, 0.788, 23.841], [6.359, 1.784, 19.887], [1.249, 0.456, 22.031], [4.749, 3.184, 21.826], [6.501, 9.845, 22.318], [0.97, 1.406, 18.552], [6.503, 6.034, 23.837], [6.548, 4.308, 20.151], [8.257, 3.179, 21.828], [8.254, 5.707, 22.026], [1.505, 7.968, 15.95], [4.89, 8.089, 19.799], [4.75, 1.934, 23.41], [4.755, 7.18, 23.416], [10.002, 6.032, 23.842], [10.003, 4.594, 22.314], [9.926, 7.578, 16.153], [1.253, 7.179, 23.421], [4.591, 9.408, 18.31], [6.504, 8.476, 23.79], [4.706, 4.307, 18.175], [4.753, 8.433, 21.834], [6.499, 0.788, 23.839], [1.325, 8.073, 19.642], [0.929, 9.968, 12.293], [7.136, 2.798, 16.244], [1.755, 6.907, 17.775], [4.792, 6.669, 15.064], [1.781, 3.445, 12.871], [3.29, 8.867, 15.995], [7.174, 9.657, 10.957], [6.465, 10.487, 14.172], [2.62, 1.529, 12.281], [5.005, 3.324, 13.226], [0.926, 4.064, 16.139], [3.471, 4.402, 14.106], [8.428, 8.373, 12.429], [4.514, 10.373, 11.526], [2.997, 1.81, 19.978], [4.617, 1.413, 18.115], [10.295, 5.285, 11.384], [6.576, 5.6, 18.239]]}, "structure_after_r2SCAN": {"cell_angstrom": [10.5, 10.5, 29.0], "elements": "O O O Si O O Si O O Si Si Si O O Si Si O Si O Si O Si Si Si O O Si O Si O O O Si Si O O Si O O Si O O Si O O O O O O O O O O Si O Si Si O O Si O O O O O O O O Si O O O O O O O Hf Hf Hf Hf Hf Hf O Hf O Hf O O O O Hf O Hf O O O Hf O O Hf O O O O O O Hf Hf O O O O Hf Hf O O O O O O O O O O Hf O O O O O Hf Hf Hf Hf O Hf O Hf O O O O O Hf Lu Hg O O Lu O O Hg O Hg Hg O Lu O O O O Lu", "tags": "100100001000001110111101111100100010100001000010111100110001100001110101211222212111111212221122221122111111212121212111212221212211222212121221111111111111111111", "positions_angstrom": [[8.885, 9.646, 13.994], [1.394, 6.51, 7.413], [8.62, 4.161, 5.156], [0.496, 6.692, 11.002], [8.257, 10.079, 8.695], [5.277, 7.773, 5.627], [3.845, 8.242, 6.195], [9.301, 0.424, 6.594], [5.137, 8.278, 10.172], [4.896, 7.31, 8.906], [1.675, 0.043, 8.781], [8.517, 4.153, 8.284], [9.757, 8.275, 7.327], [2.667, 0.768, 7.744], [8.435, 10.398, 10.254], [7.161, 2.506, 11.016], [10.105, 0.44, 15.997], [6.628, 7.547, 6.481], [4.295, 5.973, 9.628], [3.515, 0.963, 11.011], [4.048, 1.939, 9.864], [5.66, 9.166, 11.402], [4.367, 3.67, 6.198], [3.67, 5.93, 13.896], [9.709, 9.751, 10.961], [2.095, 6.784, 10.809], [8.646, 5.101, 11.195], [6.487, 9.691, 16.245], [2.022, 5.938, 6.03], [6.277, 7.185, 8.048], [5.992, 1.978, 11.959], [3.202, 4.806, 6.064], [3.911, 0.792, 6.734], [8.727, 9.536, 7.245], [6.477, 2.762, 9.534], [3.847, 7.892, 7.799], [8.75, 7.366, 16.668], [3.892, 2.138, 5.776], [4.679, 3.568, 7.788], [0.535, 7.675, 8.133], [0.061, 2.708, 6.324], [6.354, 1.965, 14.545], [7.195, 4.681, 5.826], [7.486, 8.92, 6.413], [1.434, 8.998, 8.377], [0.747, 5.16, 5.314], [8.707, 8.725, 17.7], [3.81, 9.864, 5.953], [10.432, 7.125, 9.531], [8.304, 1.408, 10.728], [2.7, 4.285, 11.15], [2.262, 6.604, 14.332], [7.202, 4.192, 7.364], [10.064, 4.243, 5.975], [8.014, 6.39, 11.84], [3.337, 5.731, 10.952], [5.148, 2.332, 8.716], [7.341, 6.294, 5.765], [0.371, 0.977, 8.58], [10.225, 10.436, 14.484], [2.237, 0.062, 10.308], [2.702, 7.331, 5.441], [9.688, 4.899, 7.426], [8.979, 2.593, 8.4], [5.714, 4.137, 5.348], [6.078, 8.641, 12.883], [7.974, 3.722, 11.727], [8.336, 4.995, 9.607], [9.943, 1.676, 7.448], [0.125, 7.76, 12.15], [5.21, 1.019, 7.729], [0.263, 3.971, 14.154], [10.267, 0.421, 23.541], [1.509, 9.124, 17.672], [8.183, 3.569, 17.587], [1.518, 2.815, 21.525], [3.271, 4.232, 22.006], [1.518, 1.569, 23.113], [8.524, 6.814, 23.116], [3.178, -0.013, 18.306], [6.77, 4.233, 22.006], [1.587, 2.755, 19.395], [1.914, 3.872, 17.726], [8.335, 2.647, 19.396], [8.829, 6.256, 17.874], [3.38, 5.299, 18.181], [7.278, 7.035, 16.08], [8.529, 8.063, 21.534], [8.623, 0.878, 18.367], [1.52, 5.342, 21.726], [10.271, 9.478, 22.019], [1.522, 8.064, 21.533], [10.225, -0.212, 17.881], [10.223, 3.402, 19.787], [10.274, 8.11, 23.495], [3.269, 8.112, 23.489], [8.519, 1.567, 23.111], [3.268, 2.864, 23.481], [6.866, 6.711, 19.569], [6.602, -0.071, 18.165], [10.268, 2.863, 23.486], [5.019, 0.094, 21.722], [10.512, 6.661, 19.767], [4.109, 6.192, 12.326], [6.753, 9.241, 19.825], [3.25, 4.026, 19.86], [4.981, 2.616, 19.339], [5.293, 7.991, 16.131], [5.021, 5.346, 21.718], [3.335, 6.666, 19.699], [6.767, 2.863, 23.477], [10.671, 0.959, 13.281], [3.268, 9.48, 22.015], [8.796, 7.59, 19.513], [3.274, 5.669, 23.534], [4.996, 6.6, 17.674], [8.522, 0.09, 21.727], [10.271, 9.24, 19.781], [1.018, 9.374, 14.356], [3.133, 9.263, 19.87], [3.269, 0.424, 23.537], [6.616, 1.476, 19.588], [1.517, 0.092, 21.728], [5.017, 2.82, 21.522], [6.769, 9.481, 22.014], [1.23, 1.089, 18.316], [6.771, 5.67, 23.533], [6.802, 3.989, 19.842], [8.525, 2.814, 21.525], [8.522, 5.343, 21.722], [1.675, 7.888, 15.731], [5.145, 7.746, 19.508], [5.018, 1.57, 23.107], [5.022, 6.816, 23.112], [10.27, 5.668, 23.538], [10.271, 4.23, 22.01], [10.106, 7.51, 15.843], [1.521, 6.815, 23.117], [4.891, 9.096, 18.056], [6.772, 8.112, 23.486], [4.969, 4.001, 17.852], [5.02, 8.068, 21.53], [6.767, 0.423, 23.535], [1.574, 7.746, 19.337], [1.012, 9.868, 12.171], [7.382, 2.636, 16.035], [2.026, 6.64, 17.438], [4.84, 6.417, 14.87], [1.548, 3.346, 12.679], [3.497, 8.768, 15.808], [7.188, 9.589, 10.948], [6.497, 10.466, 14.051], [2.716, 1.533, 12.265], [4.888, 3.179, 13.178], [0.951, 3.949, 15.956], [3.333, 4.273, 13.954], [8.484, 8.315, 12.413], [4.527, 10.308, 11.503], [3.268, 1.485, 19.666], [4.885, 1.091, 17.824], [10.324, 5.197, 11.345], [6.838, 5.306, 17.946]]}, "run_times": ["melt and quench of 2 cells with the learned potential PET-MAD, 64 runs (162 atoms): 2,402 to 5,779 s each on 4 vCPUs (AMD EPYC, Intel Xeon).", "r²SCAN relaxation, 122 runs (162 atoms): 155 to 1,559 s each on 16 vCPUs (AMD EPYC, Intel Xeon).", "HSE06 single point, 3 runs (162 atoms): 502 to 911 s each on 16 vCPUs (AMD EPYC, Intel Xeon)."]}